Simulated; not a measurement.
{"formula": "NaI", "space_group": "Fm-3m", "property": "sound speeds, the Debye temperature, and rough estimates of the thermal conductivity", "method": {"name": "Christoffel's equation for sound, starting from the crystal as relaxed in optB88-vdW", "program": "VASP 6.6.1", "run_in": "optB88-vdW", "by_quantity": ["Debye temperature, longitudinal speed of sound, transverse speed of sound: optB88-vdW, from the elastic constants"], "in_general": "The elastic constants, from strained cells in the ground state's own method, give the speeds and the Debye temperature. Cahill's model gives the conductivity of a glass, and Slack's formula a rough one for the crystal, with no scattering calculated and the anharmonicity guessed from Poisson's ratio. In our test on 51 measured crystals, with r²SCAN's elastic constants, Slack's was typically off by a factor of 2.6, either way. The ground state's own program gives the stresses. Our own scripts fit the elastic constants to them, and apply the published formulas."}, "values": {"longitudinal_sound_speed_of_a_polycrystal_in_km/s": 2.89, "shear_sound_speed_of_a_polycrystal_in_km/s": 1.65, "Debye_mean_of_the_sound_speeds_in_km/s": 1.81, "highest_sound_speed_in_any_direction_in_km/s": 3.17, "lowest_sound_speed_in_any_direction_in_km/s": 1.44, "acoustic_impedance_of_a_polycrystal_in_MRayl": 10.8, "Debye_temperature_from_the_elastic_constants_in_K": 167, "least_lattice_thermal_conductivity_at_300_K_by_Cahill's_model_in_W/(m_K)": 0.32, "lattice_thermal_conductivity_at_300_K_by_Slack's_formula_in_W/(m_K)": 3.2}, "structure": {"cell": {"a": 6.443}, "sites": [["Na", "4a", 0, 0, 0], ["I", "4b", 0.5, 0.5, 0.5]], "relaxed_in": "optB88-vdW", "starting_structure": "a measured one from the Crystallography Open Database"}, "notes_on_the_results": {"notes": ["Sound, from the elastic constants by VASP's optB88-vdW: in a polycrystal 2.89 km/s lengthwise and 1.65 in shear, from a bulk modulus of 17.6 GPa, a shear modulus of 10.1 GPa and a density of 3.72 g/cm³. Its acoustic impedance is 10.8 MRayl.", "The three waves' speeds in km/s are 3.17, 1.44 and 1.44 along a. Over all directions they range from 1.44 to 3.17.", "Debye temperature: 167 K, from a mean speed of 1.81 km/s, which is over the single crystal's directions and weights the slowest waves most.", "Cahill's model gives 0.32 W/(m K) at 300 K for the conductivity that its lattice would have as a glass, which is roughly the least that it could have.", "Slack's formula gives 3.2 W/(m K) at 300 K, for 2 atoms in the primitive cell and a Grüneisen parameter of 1.55, which is only guessed from Poisson's ratio, 0.26. No scattering of phonons was calculated."]}, "run_times": {"this_calculation": ["The learned potential PET-OMat, finite-difference Hessian to precondition DFT's relaxation, 2 runs (2 atoms): 1 s each on 4 vCPUs (AMD EPYC).", "VASP, optB88-vdW relaxation in a fixed cell for the elastic constants, 2 runs (2 atoms, 7×7×7 k-mesh, 1 step): 14 to 17 s each on 16 vCPUs (AMD EPYC).", "Together these used 8.4 vCPU-minutes."]}}